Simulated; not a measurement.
{"formula": "MgPdAu6", "space_group": "P-6m2", "property": "plasma frequency and Fermi velocity", "method": {"name": "r²SCAN", "program": "The DFT code and BoltzTraP2 26.3.1", "known_error": "In our tests on 28 metals, its plasma frequencies missed the measured ones by 13% in the median and were mostly too high, most of all in the magnets Fe and FeSn, at 1.7 and 2.6 times the measured."}, "notes": ["BoltzTraP2 interpolated the bands from 840 irreducible k-points. The sums over the Fermi surface are at 300 K, without spin–orbit coupling. The plasma frequency is Drude's, unscreened. All electrons are taken to have one mean free path λ, which isn't calculated. Correlations that make electrons heavier are left out."], "caution": "The crystal's structure or ground state is in some doubt; see the notes after the results.", "structure": {"cell": {"a": 5.772, "c": 4.733}, "sites": [["Mg", "1a", 0, 0, 0], ["Pd", "1d", "1/3", "2/3", 0.5], ["Au", "3j", 0.4984, 0.5016, 0], ["Au", "3k", 0.8346, 0.1654, 0.5]], "relaxed_in": "r²SCAN", "starting_structure": "a calculated one from the Alexandria database"}, "values": {"plasma_frequency_eV": 6.53, "rms_fermi_velocity_1e5_m_per_s": 9.17, "resistivity_times_mean_free_path_1e-16_ohm_m2": 11.4, "lowest_plasma_frequency_eV": 6.28, "highest_plasma_frequency_eV": 7.0, "resistivity_times_mean_free_path_along_best_axis_1e-16_ohm_m2": 10.4, "resistivity_times_mean_free_path_along_worst_axis_1e-16_ohm_m2": 12.0}, "ground_state": {"method": "r²SCAN", "program": "dft", "energy_above_hull_meV_per_atom": 31, "magnetic_order": "none"}, "notes_on_the_results": {"notes": ["The plasma frequency is 6.28 eV in the ab plane and 7.00 along c, with a root mean square of 6.53. On their own k-mesh, these sums have 0.33 states per eV and atom at the Fermi level.", "The resistivity times λ is 12.0 × 10⁻¹⁶ Ω m² in the ab plane and 10.4 along c, with a harmonic mean of 11.4.", "The remaining notes are on the crystal's structure and ground state.", "Another structure of this formula, one built by analogy with a form of MgPtAu₆, in space group I4/mmm, lies 25 meV per atom below the crystal."]}, "run_times": {"this_property": ["r²SCAN single point with band energies, 2 runs (8 atoms, 441 k-points): 22 s (bands at 60 k-points) and 37 s (bands at 152 k-points) on 4 vCPUs (Intel Xeon).", "r²SCAN single point with band energies, 5 runs (8 atoms, 441 k-points): from 19 s to 36 s (both of those: bands at 320 k-points) on 16 vCPUs (Intel Xeon), summing to 2.2 min.", "BoltzTraP2, band interpolation and Boltzmann transport, 4 runs (8 atoms, 4 bands): from 7 s (60 irreducible k-points) to 13 s (840 irreducible k-points) on 4 vCPUs (AMD EPYC), summing to 35 s.", "Together these used 42 vCPU-minutes."]}}